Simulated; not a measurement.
{"defect": "a dangling bond on Si, backed by two Ge and one O", "passivant": "As in place of the Si", "place": "0.4 Å into the Si₀.₇₅Ge₀.₂₅ from interface 4, the lower (001) face of Si₀.₇₅Ge₀.₂₅ under SiO₂", "stack": "HfO₂/SiO₂ on Si₀.₇₅Ge₀.₂₅(001)", "series": ["one dangling bond's passivants (at H114, a dangling bond on Si, backed by two Ge and one O) in a stack of HfO₂/SiO₂ on Si₀.₇₅Ge₀.₂₅(001), by the passivant", "As in place of the Si on the dangling bonds in a stack of HfO₂/SiO₂ on Si₀.₇₅Ge₀.₂₅(001)", "As in place of the X (X is the site's own atom), at the dangling bond that H114 leaves in a stack of HfO₂/SiO₂ on Si(001), and in stacks of the same bonding, by the channel's share of Ge"], "model": "The clean cell has 289 atoms and is 10.9 × 10.9 Å in the plane. It repeats 16 Å of Si₀.₇₅Ge₀.₂₅, 6 Å of amorphous SiO₂, 10 Å of amorphous HfO₂ and 6 Å of amorphous SiO₂, with no vacuum. The cell is a periodic stack of 16 Å of Si₀.₇₅Ge₀.₂₅(001), at Si's r²SCAN lattice in the plane, and 10 Å of amorphous HfO₂, of about 9.5 g/cm³, with 6 Å of amorphous SiO₂ between them on each side. The alloy is ordered, and its outermost plane on each face is all Si. The channel's two faces have 24 Si–O and 4 Si–H bonds, and 2 Si–Si between their own atoms. The film has just enough oxygen to close every shell. The learned potentials NEP89 and PET-MAD melted the film and cooled it over about 160 ps, with restraints that kept the faces' chosen bonds, the layers and a small dipole, and kept it from crystallising. It was chosen from several such quenches for a clean gap and a weak field in the channel, in r²SCAN, as HfO₂/SiO₂ on Si(001), whose elements were then changed. r²SCAN made and undid 12 defects in it, to let it settle, and relaxed its atoms and its period. A real interface has many local structures, and this is only one model.", "method": "Plane-wave PAW DFT in our DFT code, with waves that fade out about a cutoff of 510 eV and end at 561, the one k-point (¼, ¼, ¼) and 0.01 eV of Gaussian smearing. The meta-GGA r²SCAN and the screened hybrid HSE06 each relaxed all the atoms, at a fixed lattice. The learned potential PET-MAD, which knows no charge, relaxed 10 starts of the bare defect and 13 with the passivant, and proposed their forms. Rough neutral single points, and then the relaxed states' orbitals, suggested which charges could be stable with the Fermi level between about -1.6 and 2.5 eV on HSE06's scale below. No charge past ±4 was tried, nor past ±2 in a cell that differs from the clean one only by an O atom or an added H. r²SCAN relaxed the likeliest forms, and any that were built by rule, with the charge +1, 0 or −1 when bare and +2, +1, 0, −1 or −2 with the passivant. HSE06 relaxed the lowest of them, and further starts. Each charge's lowest state was then solved again with a free spin and a search for lower electronic states. A charge counts only if it stays at the defect, and its periodic images are removed by this study's own solution of Komsa and Pasquarello's model for layered dielectrics. The single points are only of the charges that HSE06 holds. So small a cell can't show a shallow level. A layer's band edges are calculated apart, in the same functional on a k-mesh, and lined up by the potential at its inner atoms. They are the bulk material's, and lack a thin layer's confinement, though a monolayer's are those of the lone sheet. A crystal's have r²SCAN's shift from spin–orbit coupling, which nothing else has, and a glass's lie in the tails of its bands. No energy has vibrations or temperature.", "known_errors": "Against 10 measured activation energies of H₂'s reaction with dangling bonds and of the H's loss, with zero-point terms, HSE06 was 0.35 eV off on average (16% of their size). That missed our marks, but beat predicting no change between like cases. The others' mean misses were: HISS 0.36 eV (17%), r²SCAN 0.39 eV (18%). At the Si and Ge of a channel, its barriers counted from H₂ in the gas were on average 0.33 eV too low (21%), and its energies to free an H atom 0.48 eV too high (18%). Some of the measured barriers count from H₂ dissolved in the oxide, which could move that first error by 0.1 eV (6%) either way. Those are all in Si, SiGe, SiC or SiO₂, and no other material's, passivant's or step's energy was checked. r²SCAN's anharmonic X–H stretches were on average 2.6% from 12 measured ones, some of them on free surfaces. That failed our check, as it did no better between like cases than predicting no change. Against 10 measured levels of dangling bonds at Si and SiC under SiO₂, HSE06 was 0.58 eV off on average (28% of the gap). That failed our check, as it did no better between like cases than predicting no change. On Si its +1/0 levels were on average 0.31 eV too low (28%), and its 0/−1 levels 0.13 eV too high (12%). On SiC those of a C adatom over a second-layer C, which may not be the measured centre, were 2.01 eV too high (62%). Against 46 measured levels of main-group defects in bulk crystals, placed in the middle of such stacks' channels, HSE06 gave a value for 43, and was 0.13 eV off on average (7% of the gap). That missed our marks, but beat predicting no change between like cases. Against 24 measured levels of transition metals placed likewise, HSE06 was 0.18 eV off on average (13% of the gap). That passed our check. Against 9 measured levels in insulators, which are less surely assigned, HSE06 gave a value for 7, and was 0.54 eV off on average (8% of the insulator's calculated gap), mostly too low. That missed our marks, but beat predicting no change between like cases. Against 36 measured valence offsets at insulators, HSE06 was 0.73 eV off on average (36% of their size), mostly too low. That missed our marks, but beat predicting no change between like cases. HSE06's isotropic hyperfine couplings were a median of 22% from 9 measured ones. That missed our marks, but beat predicting no change between like cases. This stack's HSE06 barrier for holes from amorphous HfO₂ into amorphous SiO₂, as a mean over its interfaces, is 0.54 eV (53%) under the median of 2 laboratories' measurements. A 4×4 k-mesh moved r²SCAN's formation energies of seven defects by up to 0.03 eV (about 1%) in a stack on Si that is 12 Å wide, and a Si vacancy's by 0.18 eV (about 5%) in one of 11 Å. The search for forms had one round unless the method says two, and it can miss a lower one, above all in a glass. After one round, a harder search put some charge over 0.1 eV lower in r²SCAN in 18 of 70 random defects, by 0.55 eV on average (19% of those formation energies) and up to 1.3. After two, a third round did so in 8 of 50 others, by 0.47 eV on average (23% of those formation energies) and up to 1.0. A state with fewer than two unpaired electrons had our DFT code's light search for lower electronic states, and its standard one lowered none of 180 such states. In 139 defects, VASP's r²SCAN levels on the same structures differed by 0.02 eV on average (0.8% of the first layer's HSE06 gap). In 73 cases drawn at random, a wider search from another seed found a passivated form over 0.1 eV lower in r²SCAN for 21, by up to 3.44 eV (74% of its binding energy). In 69 cases, VASP's r²SCAN binding energy on the same structures differed by 0.03 eV on average (0.5%).", "notes": ["Bare: At a level outside the gap of Si₀.₇₅Ge₀.₂₅, one of the two charges would in time give its carrier to those bands. It stays at the defect here, since this thin cell's gap is wider or its own atoms hold it.", "With the passivant: Other charges were tried only in r²SCAN, which gave none that HSE06 took up. This cell can't show a shallow level."], "conventions": "Edges, levels and orbitals count from each functional's own valence edge of Si₀.₇₅Ge₀.₂₅, where that layer comes nearest to the bare defect. A built-in field makes that edge vary with depth, which moves any energy that changes the charge. A binding energy is what it takes to remove the passivant, and a reaction energy is negative where passivation gives energy off. A solid element has its r²SCAN structure, with rVV10 for As, a dense k-mesh, and no spin unless it's Cr, Mn, Fe, Co or Ni. An energy at an edge or at mid-gap has the Fermi level there in Si₀.₇₅Ge₀.₂₅, and each defect in its lowest held charge. Atoms keep their numbers in the clean stack, added ones follow those, and z runs across the layers. Each near atom is at its periodic image nearest the defect, so a bond may cross the cell's edge. An IAO charge is an atom's charge in our DFT code's intrinsic atomic orbitals.", "band_edges_eV": {"HSE06": {"Si₀.₇₅Ge₀.₂₅": {"valence": 0.0, "conduction": 0.91}, "amorphous HfO₂": {"valence": -3.5, "conduction": 2.05}, "amorphous SiO₂": {"valence": -4.07, "conduction": 3.4}}, "HISS": {"Si₀.₇₅Ge₀.₂₅": {"valence": 0.0, "conduction": 1.17}, "amorphous HfO₂": {"valence": -3.94, "conduction": 2.42}, "amorphous SiO₂": {"valence": -4.61, "conduction": 3.93}}, "TASK": {"Si₀.₇₅Ge₀.₂₅": {"valence": 0.0, "conduction": 0.84}, "amorphous HfO₂": {"valence": -3.25, "conduction": 2.07}, "amorphous SiO₂": {"valence": -3.86, "conduction": 4.64}}, "r²SCAN": {"Si₀.₇₅Ge₀.₂₅": {"valence": 0.0, "conduction": 0.57}, "amorphous HfO₂": {"valence": -2.99, "conduction": 1.46}, "amorphous SiO₂": {"valence": -3.46, "conduction": 2.9}}, "G₀W₀ from HSE06, in the bulk crystal, on HSE06's scale, with no like correction to the defect's levels": {"known_error": "G₀W₀'s edges aren't shown to be better than the hybrids'. It has no vertex terms or vibrations, its gap of Si is 1.41 eV, or 26% over the 1.12 measured at room temperature, and a start from r²SCAN made seven crystals' gaps 6 to 15% narrower.", "Si₀.₇₅Ge₀.₂₅": {"valence": -0.55, "conduction": 0.63}}}, "reaction_energy_at_mid-gap_eV": {"exchanging atoms with grey As and Si": {"HSE06": -0.17, "HISS": -0.12, "r²SCAN": -0.08}}, "effect on the gap of Si₀.₇₅Ge₀.₂₅": {"bare, it has a deep level in the gap; with the passivant, it is neutral across the gap": ["HSE06", "HISS", "r²SCAN"]}, "lowest_held_charges_as_the_Fermi_level_rises_through_that_gap": {"bare": {"HSE06": ["0", "−1"], "HISS": ["+1", "0", "−1"], "TASK": ["0", "−1"], "r²SCAN": ["0", "−1"]}, "passivated": {"HSE06": ["0"], "HISS": ["0"], "r²SCAN": ["0"]}}, "charge_transition_levels_eV": {"bare": {"+1/0": {"HSE06": -0.04, "HISS": 0.07, "TASK": -0.43, "r²SCAN": -0.28}, "0/−1": {"HSE06": 0.7, "HISS": 1.04, "TASK": 0.47, "r²SCAN": 0.48}}, "passivated": "No deep level was found."}, "agreement_of_the_functionals": {"all_give_the_reaction_with_the_elements_one_sign": true, "all_give_one_effect_on_the_gap": true}, "bare_at_mid-gap_in_HSE06": [{"charge": "0", "net_spin_moment_mu_B": 1, "atoms": [{"atom": "Si4", "bonds_angstrom": {"O110": 1.636, "Ge10": 2.368, "Ge15": 2.374}, "bond_angles_degrees": [101.9, 104.2, 111.8], "iao_charge": 0.57, "iao_charge_in_the_clean_stack": 0.73}], "largest_move_of_a_host_atom_angstrom": {"within 5 Å": 0.04, "beyond": 0.01}, "hirshfeld_spins": {"Si4": 0.58}, "hyperfine_couplings_MHz": [{"atom": "Si4", "isotope": "Si-29", "isotropic": -480.3, "principal_values": [-606.5, -418.7, -415.6]}, {"atom": "O110", "isotope": "O-17", "isotropic": -27.8, "principal_values": [-44.9, -19.6, -18.9]}, {"atom": "Si20", "isotope": "Si-29", "isotropic": -24.0, "principal_values": [-33.6, -19.6, -18.8]}, {"atom": "Si19", "isotope": "Si-29", "isotropic": -22.0, "principal_values": [-30.6, -18.3, -17.1]}], "localised_orbitals": [{"eV": -0.48, "spin": "up", "filling": 1.0, "share_on_the_near_atoms": 0.71, "largest_shares": {"Si4": 0.37, "Ge10": 0.09, "Ge15": 0.06}}, {"eV": 1.23, "spin": "down", "filling": 0.0, "share_on_the_near_atoms": 0.68, "largest_shares": {"Si4": 0.37, "Ge10": 0.07, "Ge15": 0.07}}], "included_correction_for_periodic_images_eV": 0.0}], "passivated_in_HSE06": [{"charge": "0", "net_spin_moment_mu_B": 0, "atoms": [{"atom": "As290", "bonds_angstrom": {"O110": 1.788, "Ge10": 2.455, "Ge15": 2.461}, "bond_angles_degrees": [92.5, 97.8, 102.0], "iao_charge": 0.43}], "new_bonds_angstrom": {"Ge10–As290": 2.45, "Ge15–As290": 2.46, "O110–As290": 1.79}, "largest_move_of_a_host_atom_angstrom": {"within 5 Å": 0.09, "beyond": 0.01}, "included_correction_for_periodic_images_eV": 0.0, "near_atoms_angstrom": {"As290": [0.0, 0.0, 0.0], "O110": [-1.32, -1.17, -0.27], "Ge10": [-1.37, 1.37, 1.51], "Ge15": [1.32, -1.35, 1.58], "Si3": [-2.2, -2.44, 0.24], "O115": [2.83, 2.5, -0.99], "Si7": [2.96, -2.54, 0.36], "Si18": [0.08, 2.72, 2.89], "Si19": [-2.71, -0.04, 2.92], "Ge23": [2.78, 0.08, 2.91], "Si1": [-2.61, 3.07, 0.28], "O155": [-1.86, -1.55, -3.25], "Si20": [0.09, -2.74, 3.06], "O113": [-2.41, -3.28, -1.15], "O117": [2.58, -3.17, -1.1], "O152": [0.92, 3.28, -2.56], "O108": [4.07, -1.39, 0.1]}}], "charges_tried_and_not_held_with_the_passivant": {"r²SCAN": {"+2": "a hole lay in the stack's own filled states, wholly or in part", "+1": "a hole lay in the stack's own filled states, wholly or in part", "−1": "an electron lay in the stack's own empty states, wholly or in part", "−2": "an electron lay in the stack's own empty states, wholly or in part"}}, "run_times": ["r²SCAN relaxation in our DFT code, 11 runs (288 to 289 atoms): 158 to 843 s each on 16 vCPUs (AMD EPYC, AMD EPYC 9755, AMD EPYC 9R45, Intel Xeon, Intel Xeon 6975P-C).", "search of the defect's forms with the learned potential PET-MAD, 2 runs (288 atoms): 193 to 208 s each on 16 vCPUs (AMD EPYC, Intel Xeon).", "r²SCAN single point with a search for lower states in our DFT code, 4 runs (288 to 289 atoms): 209 to 419 s each on 32 vCPUs (AMD EPYC).", "r²SCAN rough single points on the proposed forms in our DFT code, 2 runs (288 atoms): 117 to 195 s each on 16 vCPUs (AMD EPYC).", "r²SCAN relaxation in our DFT code, 7 runs (288 atoms): 195 to 1,210 s each on 32 vCPUs (AMD EPYC, AMD EPYC 9755, Intel Xeon).", "HSE06 relaxation in our DFT code (289 atoms): 642 s on 32 vCPUs (AMD EPYC).", "HSE06 single point with a search for lower states in our DFT code, 4 runs (288 to 289 atoms): 78 to 87 s each on one H200.", "HSE06 relaxation in our DFT code, 3 runs (288 atoms): 27 to 43 s each on one H200.", "HISS single point with a search for lower states in our DFT code, 3 runs (288 atoms): 98 to 116 s each on one H200.", "HISS single point with a search for lower states in our DFT code, 2 runs (288 to 289 atoms): 99 to 105 s each on one H100.", "TASK single point with a search for lower states in our DFT code, 4 runs (288 to 289 atoms): 211 to 557 s each on 32 vCPUs (AMD EPYC).", "r²SCAN single point with a search for lower states in our DFT code (288 atoms): 31 s on one H100.", "HSE06 relaxation in our DFT code (288 atoms): 34 s on one H100.", "HSE06 single point with a search for lower states in our DFT code (288 atoms): 93 s on one H100."]}